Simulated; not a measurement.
{"formula": "Mg2Ag5Au5", "space_group": "C2/m", "property": "relaxed structure and formation energy", "method": {"name": "r²SCAN", "program": "dft", "known_error": "On alloys and other crystals with few anions or none in our tests, it missed measured formation enthalpies by 0.05 eV per atom and volumes by 1.5% on average. Its competing phases and elements may have used any of our builds. Put on one zero, their energies agreed within 0.13 meV per atom in nine of ten, but about one magnetic run in fifty ended in another state."}, "notes": ["A learned potential took the relaxation's first steps, and DFT finished it. No distortion of lower symmetry was looked for, except any that an order of spins or orbitals brings, so the crystal may be unstable against one.", "The values with spin–orbit coupling rest on a further run, with no atom moved. All the others leave it out.", "The hull is built from a list of measured and predicted phases of these elements, in the same method. Most of those were relaxed by a learned potential and then loosely by DFT, which in a few left the potential's cell as it was.", "In our tests the cohesive energies of 22 transition metals missed by 0.4 eV per atom on average, and a compound carries its elements' errors in proportion.", "The states at the Fermi level are averaged over about 0.1 eV.", "A label such as Ag1 counts that element's sites, in the structure's order.", "The formation energy is relative to hcp Mg, fcc Ag and fcc Au.", "Our list of phases has no other structure of this formula, so none was compared."], "values": {"formation_energy_eV_per_atom": -0.215, "energy_above_hull_meV_per_atom": 46, "cohesive_energy_eV_per_atom": 3.12, "band_gap_eV": 0.0, "states_at_fermi_level_per_eV_per_atom": 0.25, "unenhanced_sommerfeld_coefficient_mJ_per_K2_per_mol_of_atoms": 0.6, "density_g_per_cm3": 12.49, "volume_Å3_per_atom": 17.43, "magnetic_order": "none", "formation_energy_with_spin_orbit_eV_per_atom": -0.216, "band_gap_with_spin_orbit_eV": 0.0, "states_at_fermi_level_with_spin_orbit_per_eV_per_atom": 0.26, "dimensions_of_bonding": 3, "is_polar": false, "nearest_neighbours_Å": {"Mg–Au": 2.81, "Mg–Ag": 2.83, "Ag–Ag": 2.87, "Ag–Au": 2.87}, "neighbours": {"Mg": "5 Au (2 at 2.81, 1 at 2.82 and 2 at 2.84 Å), 5 Ag at 2.83 to 3.03 Å and 2 Mg at 3.09 Å [cuboctahedron]", "Ag1": "4 Ag (2 at 2.87 and 2 at 2.89 Å) and 8 Au (4 at 2.88 and 4 at 3.02 Å) [cuboctahedron]", "Ag2": "2 Mg at 2.83 and 2.88 Å, 3 Ag (1 at 2.87 and 2 at 2.91 Å) and 7 Au at 2.87 to 2.98 Å [cuboctahedron]", "Ag3": "6 Au (5 at 2.89 and 1 at 2.91 Å), 3 Ag (1 at 2.89 and 2 at 2.91 Å) and 3 Mg (2 at 2.94 and 1 at 3.03 Å) [cuboctahedron]", "Au1": "4 Mg at 2.84 Å, 2 Au at 2.87 Å and 6 Ag (2 at 2.89 and 4 at 2.95 Å) [cuboctahedron]", "Au2": "8 Ag at 2.87 to 2.91 Å and 4 Au (1 at 2.93, 2 at 2.99 and 1 at 3.02 Å) [cuboctahedron]", "Au3": "3 Mg (2 at 2.81 and 1 at 2.82 Å), 3 Au (1 at 2.87, 1 at 2.93 and 1 at 3.02 Å) and 6 Ag (2 at 2.89, 2 at 2.98 and 2 at 3.02 Å) [cuboctahedron]"}, "lowest_mixture_of_other_formulas": [{"formula": "Ag3Au", "space_group": "Pm-3m", "share_of_atoms": 0.556, "formation_energy_eV_per_atom": -0.059, "structure_is_from": "the Materials Project"}, {"formula": "Mg2Au3", "space_group": "I4/mmm", "share_of_atoms": 0.37, "formation_energy_eV_per_atom": -0.533, "structure_is_from": "Alexandria"}, {"formula": "MgAu3", "space_group": "Cmcm", "share_of_atoms": 0.074, "formation_energy_eV_per_atom": -0.408, "structure_is_from": "the Materials Project"}], "energy_above_that_mixture_meV_per_atom": 46}, "structure": {"cell": {"a": 12.353, "b": 4.137, "c": 9.188, "beta": 117.03}, "sites": [["Mg", "4i", 0.1565, 0, 0.4987], ["Ag", "2a", 0, 0, 0], ["Ag", "4i", 0.0849, 0, 0.7565], ["Ag", "4i", 0.2511, 0, 0.2468], ["Au", "2d", 0, 0.5, 0.5], ["Au", "4i", 0.3376, 0, -0.0001], ["Au", "4i", 0.404, 0, 0.7317]], "relaxed_in": "r²SCAN", "before_relaxation": {"source": "a calculated one from the Alexandria database", "space_group": "C2/m", "cell": {"a": 12.436, "b": 4.179, "c": 9.234, "beta": 116.31}, "sites": [["Mg", "4i", 0.1573, 0, 0.4985], ["Ag", "2a", 0, 0, 0], ["Ag", "4i", 0.0845, 0, 0.7551], ["Ag", "4i", 0.2516, 0, 0.2494], ["Au", "2d", 0, 0.5, 0.5], ["Au", "4i", 0.3373, 0, 0.0001], ["Au", "4i", 0.405, 0, 0.7329]]}}, "notes_on_the_results": {"notes": ["No lower state came from starting with parallel spins."]}, "run_times": {"relaxation_and_ground_state": ["The learned potential PET-MAD, first guess at the structure, which DFT may not use (12 atoms): 10 s on 4 vCPUs (Intel Xeon).", "r²SCAN single point, 2 runs (12 atoms): 19 s (144 k-points, light settings) and 28 s (48 k-points, spin-polarised) on 4 vCPUs (Intel Xeon).", "r²SCAN single point, 3 runs (12 atoms): from 5 s (144 k-points, spin-polarised, light settings) to 33 s (432 k-points) on 16 vCPUs, summing to 48 s.", "r²SCAN relaxation, 2 runs (12 atoms, 5 steps): 18 s (200 k-points) and 36 s (432 k-points) on 16 vCPUs (Intel Xeon).", "r²SCAN single point with band energies (12 atoms, 240 k-points, bands at 264 k-points): 23 s on 16 vCPUs (Intel Xeon).", "r²SCAN single point with density of states (12 atoms, 108 k-points, 864-point k-mesh for the density of states): 26 s on 16 vCPUs (Intel Xeon).", "r²SCAN+SOC single point with density of states (12 atoms, 108 k-points, 864-point k-mesh for the density of states): 92 s on 16 vCPUs (Intel Xeon).", "Together these used 69 vCPU-minutes."]}}